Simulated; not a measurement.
{"formula": "Mg2HgCdSe4", "space_group": "I-42m", "property": "Seebeck coefficient against doping and temperature", "of": {"carriers": "electrons"}, "method": {"name": "Boltzmann equation at a constant relaxation time, on r²SCAN's bands with spin–orbit coupling and without rVV10", "program": "The DFT code and BoltzTraP2 26.3.1"}, "notes": ["BoltzTraP2 interpolated the bands from 92 k-points that symmetry leaves distinct, and misses further points near the edges by about 2 meV.", "Each mass is that of one parabolic band with as many electrons and the same conductivity or Seebeck coefficient.", "The values without an axis are for grains of all orientations side by side.", "While one sign of carrier conducts, the coefficient depends on how the relaxation time changes with energy, and not on its length. The second set of values has scattering in proportion to the density of states, which in doped crystals missed measurements by more, nearly always falling short, and sometimes had the wrong sign.", "The highest power factor is sought among the dopings of 10¹⁷ to 10²¹ per cm³ that give the coefficient the carriers' own sign, and leave the Fermi level within 0.5 eV of the gap.", "Doping only moves the Fermi level in the static crystal's bands, which is crude at 10²¹ per cm³. Phonon drag and polarons are left out, and whether the crystal can be so doped or so heated isn't calculated.", "The remaining notes are on the crystal's structure and ground state.", "The gap in r²SCAN+rVV10 is typically 20 to 30% too narrow, by our tests.", "With spin–orbit coupling a gap in r²SCAN+rVV10 is usually too narrow, so it needn't be nearer the real one than the gap without."], "caution": "Some of these results are doubtful; see the notes after them.", "values": {"net_doping_per_cm3": [1e+18, 1e+19, 1e+20, 1e+21], "seebeck_coefficient_microvolt_per_K": {"300 K": [-255, -95, -26, null], "600 K": [-346, -165, -52, null], "900 K": [-403, -214, -77, null]}, "seebeck_coefficient_with_scattering_by_density_of_states_microvolt_per_K": {"300 K": [-205, -59, -7, null], "600 K": [-290, -114, -16, null], "900 K": [-342, -156, -27, null]}, "seebeck_coefficient_by_axis_microvolt_per_K": {"a": {"300 K": [-255, -95, -26, null], "600 K": [-346, -164, -51, null], "900 K": [-403, -214, -77, null]}, "c": {"300 K": [-256, -96, -26, null], "600 K": [-347, -165, -52, null], "900 K": [-404, -215, -78, null]}}, "conductivity_over_relaxation_time_1e18_per_ohm_m_s": {"300 K": [0.17, 1.6, 12, null], "600 K": [0.16, 1.5, 11, null], "900 K": [0.15, 1.4, 11, null]}, "conductivity_over_relaxation_time_by_axis_1e18_per_ohm_m_s": {"a": {"300 K": [0.18, 1.7, 12, null], "600 K": [0.17, 1.6, 12, null], "900 K": [0.16, 1.5, 12, null]}, "c": {"300 K": [0.16, 1.4, 11, null], "600 K": [0.14, 1.4, 10, null], "900 K": [0.13, 1.3, 10, null]}}, "undoped_seebeck_coefficient_microvolt_per_K": {"900 K": -602}, "undoped_seebeck_coefficient_with_scattering_by_density_of_states_microvolt_per_K": {"900 K": -803}, "undoped_seebeck_coefficient_by_axis_microvolt_per_K": {"a": {"900 K": -592}, "c": {"900 K": -624}}, "undoped_conductivity_over_relaxation_time_1e18_per_ohm_m_s": {"900 K": 0.00071}, "undoped_conductivity_over_relaxation_time_by_axis_1e18_per_ohm_m_s": {"a": {"900 K": 0.00075}, "c": {"900 K": 0.00063}}, "undoped_carriers_of_each_sign_per_cm3": {"900 K": 4100000000000000.0}, "fermi_level_above_the_conduction_band_bottom_eV": {"300 K": [-0.01, 0.1, 0.41, null], "600 K": [-0.07, 0.07, 0.4, null], "900 K": [-0.17, 0.03, 0.38, null]}, "conductivity_mass_in_electron_masses": {"300 K": [0.16, 0.17, 0.24, null], "600 K": [0.18, 0.18, 0.25, null], "900 K": [0.19, 0.2, 0.25, null]}, "seebeck_mass_in_electron_masses": {"300 K": [0.15, 0.16, 0.19, null], "600 K": [0.16, 0.16, 0.19, null], "900 K": [0.16, 0.17, 0.19, null]}, "highest_power_factor_over_relaxation_time_1e10_W_per_m_K2_s": {"300 K": 1.6, "600 K": 4.2, "900 K": 7.6}, "doping_at_that_power_factor_per_cm3": {"300 K": 5e+18, "600 K": 2e+19, "900 K": 3e+19}, "seebeck_coefficient_at_that_power_factor_microvolt_per_K": {"300 K": -131, "600 K": -136, "900 K": -137}, "gap_of_these_bands_eV": 1.44}, "structure": {"cell": {"a": 6.047, "c": 11.946}, "sites": [["Mg", "4d", 0, 0.5, 0.25], ["Hg", "2a", 0, 0, 0], ["Cd", "2b", 0, 0, 0.5], ["Se", "8i", 0.2481, 0.2481, 0.3686]], "relaxed_in": "r²SCAN+rVV10", "starting_structure": "a calculated one from the Alexandria database"}, "ground_state": {"method": "r²SCAN+rVV10", "program": "dft", "energy_above_hull_meV_per_atom": 26, "magnetic_order": "none"}, "notes_on_the_results": {"notes": ["The bands have a gap of 1.44 eV, against a gap of 1.55 eV without spin–orbit coupling.", "Within 0.3 eV of their bottom, the conduction bands have minima at Γ (one valley).", "The undoped values hang on the gap, and the coefficient above all on the assumption that electrons and holes have the same relaxation time. At 900 K they hold only for a perfect crystal, since a real one's defects can outnumber so few carriers. At 900 K the coefficient can be tens of μV/K off, since the sums count no state over 18 kT from the Fermi level. At 300 and 600 K the gap is too wide for the sums to give them.", "A null Seebeck coefficient at one doping is where the Fermi level would lie over 0.5 eV beyond the gap, which wasn't calculated."], "on_the_method": {"known_error": "In our only tests with gaps over 1 eV in r²SCAN, on three oxides and TiCoSb, whose gaps reach 2.2 eV, it fell short of all 14 measured coefficients, typically by a third."}}, "run_times": {"this_property": ["r²SCAN single point, 2 runs (8 atoms): 9 s (75 k-points) and 14 s (200 k-points) on 4 vCPUs (AMD EPYC).", "r²SCAN single point with band energies, 2 runs (8 atoms, 75 k-points): 8 s (bands at 3 k-points) and 26 s (bands at 49 k-points) on 4 vCPUs (AMD EPYC).", "r²SCAN+SOC single point with band energies, 3 runs (8 atoms, 75 k-points): from 16 s (bands at 20 k-points) to 30 s (bands at 70 k-points) on 16 vCPUs (AMD EPYC), summing to 65 s.", "r²SCAN+SOC single point with band energies (8 atoms, 75 k-points, bands at 3 k-points): 23 s on 4 vCPUs (AMD EPYC).", "BoltzTraP2, band interpolation and Boltzmann transport (8 atoms, 14 bands, 92 irreducible k-points): 7 s on 4 vCPUs (Intel Xeon).", "BoltzTraP2, band interpolation and search for valleys (8 atoms, 14 bands, 92 irreducible k-points): 7 s on 4 vCPUs (Intel Xeon).", "Together these used 24 vCPU-minutes."]}}